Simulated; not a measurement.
{"formula": "SrPt6Ga4", "space_group": "P-6m2", "property": "Bader charges", "method": {"name": "r²SCAN, with Bader's analysis of the density", "program": "our DFT code", "known_error": "In our tests on over 100 crystals, our DFT code's and VASP's mean charges of an element differed by 0.01 e in the median, and by about 0.3 e at most, in perchlorates, where our DFT code's match a calculation with all the electrons."}, "notes": ["Sites are numbered by element in the order of the structure's list, and are given only where an element's atoms differ by 0.05 e or more.", "A Bader charge is not an oxidation state: in a salt it's usually smaller, and in an alloy it also counts how the atoms share the space.", "Our own script averages the atoms' charges, and gives any maximum of the density on a bond between two like atoms of a non-metal or metalloid to those atoms.", "Electrons between the atoms, as in an electride, count as an atom's unless the density has a maximum there.", "The values leave out spin–orbit coupling."], "structure": {"cell": {"a": 7.321, "c": 3.965}, "sites": [["Sr", "1a", 0, 0, 0], ["Pt", "3j", 0.5331, 0.4669, 0], ["Pt", "3k", 0.2001, 0.7999, 0.5], ["Ga", "1c", "1/3", "2/3", 0], ["Ga", "3k", 0.8015, 0.1985, 0.5]], "relaxed_in": "r²SCAN", "starting_structure": "a calculated one from the Alexandria database"}, "values": {"mean_charges_e": {"Sr": 1.42, "Pt": -0.71, "Ga": 0.7}, "charges_of_unlike_sites_e": {"Pt1": -0.67, "Pt2": -0.75, "Ga1": 0.91, "Ga2": 0.64}, "mean_basin_volumes_Å3": {"Sr": 16.7, "Pt": 20.1, "Ga": 11.7}}, "ground_state": {"method": "r²SCAN", "program": "our DFT code", "energy_above_hull_meV_per_atom": 7, "magnetic_order": "none"}, "run_times": {"this_property": ["Our DFT code, r²SCAN single point with Bader charges (11 atoms, 637 k-points): 42 s on 4 vCPUs (AMD EPYC)."]}}